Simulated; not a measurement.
{"formula": "MgRuRhSn", "space_group": "F-43m", "property": "orbital make-up of the electronic states", "method": {"name": "r²SCAN, with Löwdin's projections of the states", "program": "our DFT code", "known_error": "In our tests on 61 crystals, our DFT code and VASP agreed within 0.05 eV on a centre and 1 point on a share nine times in ten, but another choice of orbitals often changes a share by 10 to 60% of itself, and typically moves a centre by 0.1 eV, or by 0.3 for an early metal's d and 0.7 for a metal's p."}, "notes": ["Our DFT code projects the states on free atoms' orbitals, made orthogonal by Löwdin's method, and our own script averages over energy, so counts and shares are approximate.", "A shell's centre is the mean energy of the middle 80% of its filled states, over all its element's atoms, and its marks are the means around their 10% and 90% points. Its count includes its share of the bonds, so a formally empty shell has one too.", "Energies are from the Fermi level, and states are counted down to −12 eV, or −17 for Sn 5s and Sn 5p. A shell may have gaps between its marks, so its centre is a mean and needn't be a level. Weight in a distant band can pull a mark far out, and the centre too.", "Densities of states are of both spins, and are converged to about 5%, except beside narrow peaks and in dips. Those at the Fermi level are averaged over about 0.1 eV, so beside a steep edge they take in its tail.", "The rest of the states lies in shells that aren't named, such as most elements' outer s, or in no orbital, as between the atoms. Most metals' empty p shells aren't projected on, so their neighbours' counts and shares take in part of that weight.", "These states are calculated without spin–orbit coupling, which would split Sn 5p."], "structure": {"cell": {"a": 6.277}, "sites": [["Mg", "4a", 0, 0, 0], ["Ru", "4c", 0.25, 0.25, 0.25], ["Rh", "4d", 0.75, 0.75, 0.75], ["Sn", "4b", 0.5, 0.5, 0.5]], "relaxed_in": "r²SCAN", "starting_structure": "a calculated one from the Open Quantum Materials Database"}, "values": {"filled_shells": {"Ru 4d": {"electrons_per_atom": 7.8, "centre_eV": -1.73, "lower_mark_eV": -4.1, "upper_mark_eV": -0.6}, "Rh 4d": {"electrons_per_atom": 8.6, "centre_eV": -2.35, "lower_mark_eV": -4.2, "upper_mark_eV": -0.8}, "Sn 5s": {"electrons_per_atom": 1.3, "centre_eV": -8.34, "lower_mark_eV": -9.4, "upper_mark_eV": -4.6}, "Sn 5p": {"electrons_per_atom": 2.8, "centre_eV": -3.84, "lower_mark_eV": -5.5, "upper_mark_eV": -1.4}}, "states_at_the_fermi_level_per_eV_per_atom": 0.3, "mean_states_per_eV_per_atom_in_ranges_from_the_fermi_level": {"−1.5 to 0 eV": 1.12, "−0.3 to 0 eV": 0.36, "0 to 0.3 eV": 0.27, "0 to 1.5 eV": 0.31}, "shares_at_the_fermi_level_percent": {"Ru 4d": 51, "Rh 4d": 22, "Sn 5p": 13, "Sn 5s": 2, "the rest": 12}, "states_at_the_fermi_level_per_eV_per_atom_of_its_element": {"Ru 4d": 0.61, "Rh 4d": 0.26, "Sn 5s": 0.025, "Sn 5p": 0.16}}, "ground_state": {"method": "r²SCAN", "program": "our DFT code", "energy_above_hull_meV_per_atom": 0, "magnetic_order": "none"}, "notes_on_the_results": {"notes": ["Within 1.5 eV of the Fermi level the density of states, per eV and atom and averaged over about 0.1 eV, is highest (2.29) at −0.95 eV. It stays above half of that from −1.13 to −0.53 eV. Within 1.5 eV of the Fermi level it is lowest (0.16) at +0.75 eV."]}, "run_times": {"this_property": ["Our DFT code, r²SCAN single point with density of states (4 atoms, 10×10×10 k-mesh, 18×18×18 k-mesh for the density of states): 17 s on 4 vCPUs (AMD EPYC)."]}}